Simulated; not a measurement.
{"step": "CH3N(CH3)CH2CH(CH2)O* → CH3N(CH3)CH2CHCH2* + O*", "face": "θ-CuAl₂(001)", "about": "Part of a network of reactions for the thermal atomic layer deposition of CuAl2 on itself. The slab was cut from the crystal at rev-vdW-DF2's lattice (a = 6.044, c = 4.870 Å), and is 7.1 Å thick, with its lowest 55% of atoms held and Al outermost. In rev-vdW-DF2 it had the lowest surface energy of 29 endings of 9 low-index faces that aren't polar, each in its smallest cell, at chemical potentials midway between those of the film's equilibria with its two neighbouring solids. In rev-vdW-DF2's tests of this slab with Cl, CO and an adatom, a finer k-mesh than the energies' moved an energy of adsorption by up to 0.07 eV (5.8%), a wider cell (where the site was the same) by 0.02 eV (1.8%), and more held layers by 0.10 eV (8.0%), where the percentages are of those energies' mean size. The film is taken to be this form of the crystal, though it may grow in another, or be amorphous.", "method": "Plane-wave PAW DFT in our DFT code. rev-vdW-DF2 made the structures and vibrations, from starts that learned potentials proposed, and r²SCAN+rVV10, optB88-vdW and RPBE are single points on those structures. optB88-vdW is close kin to rev-vdW-DF2, so their agreement shows little, and RPBE has no dispersion, so it binds large fragments too weakly. A star marks what is adsorbed. Each fragment is alone in its cell on a clean face, where a film that grows is crowded and rough. Energies are electronic, with no zero-point energy unless they say so. The slab is Al64Cu24, with its lowest 48 atoms held, in a cell of 1.46 nm² by 25 Å, with a dipole correction. Its k-mesh is 3×3 for structures and 3×3 for energies, which are extrapolated from a Gaussian smearing of 0.2 eV. Each energy had a search for lower electronic states. rev-vdW-DF2's also tested for a magnet, and the other methods have spin only where it found one. Wavenumbers are with the slab held still, so by the reduced mass the stretch of a bond to one of its atoms is too low, by up to about half where that atom is much the lighter. Reactants and products are each at their lowest found, and apart, from runs that aren't among those timed here. Atoms count as bonded within 1.22 times the sum of their covalent radii plus 0.1 Å, and hollows of different stacking aren't told apart.", "search": "The learned potential PET-MAD began 18 scans and 40 guesses with the bonds half made, and refined the lowest, which it also tried at 24 other places. Another learned potential climbed from 32 copies of the lowest tops. DFT tried 4 of the lowest paths, and a lower one may exist. Moves between sites and conformers are taken to be faster than the step. One calculator jumped between all these structures, which is the likely cause of any warning on its trajectory's energy.", "known_errors": ["Against 15 barriers of small molecules on Ru, Rh, Ir and NiAl, derived from measurements (three are those of functionals that match molecular beams, one of them RPBE), the mean absolute error was 0.41 eV (46% of the mean size) in rev-vdW-DF2, 0.50 (55%) in r²SCAN+rVV10, 0.35 (39%) in optB88-vdW and 0.16 (18%) in RPBE. On average rev-vdW-DF2 put the 7 from the gas 0.56 eV (77%) too low, the 5 splittings on the surface 0.29 eV (31%) too low and the 3 recombinations 0.28 eV (22%) too high. In rev-vdW-DF2, 29 differences between them of over 0.2 eV (0.87 on average) were 58% off, and 86% had the right sign. So rev-vdW-DF2 missed our pass mark (0.2 eV and 25%, with differences under 50% off and 85% right in sign). RPBE met it. Trends between faces are barely tested. No measured case had a halogen, a precursor or a large ligand, or was on Mo or a silicide.", "A random 162 steps were searched again on PET-MAD alone, about three times as hard and from another seed. In rev-vdW-DF2 its top was over 0.1 eV lower (about 14% of a typical barrier) in 24, and that much higher in 11. Only 10 of the lower ones were converged saddles that lead to the products, and those were at most 0.5 eV lower.", "As a test of the program alone, VASP made r²SCAN+rVV10 single points on the same structures for 1099 steps of smaller fragments without spin. Its barriers differed from our DFT code's by a mean 0.004 eV (0.6% of their mean size), and by at most 0.03."], "outcome": "The top is a saddle that was converged on DFT's forces, with a negative curvature along its mode. DFT relaxations from its two sides gave the structures before and after it. Those could stop at 0.05 eV/Å, so either may be a shelf and no true minimum.", "top_above_the_reactants_eV": {"rev-vdW-DF2": 0.33, "r²SCAN+rVV10": 0.42, "optB88-vdW": 0.32, "RPBE": 0.39, "range": "0.10 eV, 27% of their mean size (0.10 eV without RPBE)"}, "reaction_energy_eV": {"rev-vdW-DF2": -1.13, "r²SCAN+rVV10": -1.03, "optB88-vdW": -1.19, "RPBE": -1.19, "range": "0.16 eV, 14% of their mean size (0.16 eV without RPBE)", "signs": "agree"}, "rates": {"about": "By transition-state theory, at kT/h over the highest in free energy of the top and the two sides, with no tunnelling, diffusion or count of equivalent paths. Where two fragments meet, a constant is per site, and is to be multiplied by both coverages. The adsorbate's atoms vibrate harmonically on a rigid slab, with imaginary modes and those under 50 cm⁻¹ raised to that, which understates the entropy of what is loosely bound.", "°C": [200, 300, 400], "forward": {"rev-vdW-DF2_zero_point_change_to_the_top_eV": -0.06, "rev-vdW-DF2_prefactor_over_the_top_at_300_°C_per_s": "1.1e+13", "log10_rate_constant_per_s": {"rev-vdW-DF2": [10.1, 10.7, 11.1], "r²SCAN+rVV10": [9.2, 9.9, 10.5], "optB88-vdW": [10.2, 10.8, 11.2], "RPBE": [9.5, 10.2, 10.7], "range": [1.0, 0.9, 0.7], "range_without_RPBE": [1.0, 0.9, 0.7]}}, "backward": {"rev-vdW-DF2_zero_point_change_to_the_top_eV": 0.02, "rev-vdW-DF2_prefactor_over_the_top_at_300_°C_per_s": "1.1e+13", "log10_rate_constant_per_s": {"rev-vdW-DF2": [-2.7, 0.1, 2.0], "r²SCAN+rVV10": [-2.6, 0.1, 2.1], "optB88-vdW": [-3.3, -0.4, 1.6], "RPBE": [-4.0, -1.0, 1.1], "range": [1.4, 1.1, 1.0], "range_without_RPBE": [0.7, 0.5, 0.5]}}}, "in_rev-vdW-DF2": {"apart": {"CH3N(CH3)CH2CH(CH2)O*": "C to 1 Al; O to 2 Al; N to 1 Al", "CH3N(CH3)CH2CHCH2*": "C to 1 Al (×2); N to 1 Al", "O*": "O to 3 Al"}, "along_the_path": {"before": {"eV_against_the_top_on_the_structures_mesh": -0.32, "parting_C4–O6_Å": 1.47, "bonded": "C to 1 Al; O to 2 Al; N to 1 Al"}, "top": {"eV_against_the_top_on_the_structures_mesh": 0.0, "parting_C4–O6_Å": 1.86, "bonded": "C to 1 Al; O to 3 Al; N to 1 Al"}, "after": {"eV_against_the_top_on_the_structures_mesh": -0.54, "parting_C4–O6_Å": 2.84, "bonded": "O to 3 Al; N to 1 Al"}}, "at_the_top": {"bonds_to_the_slab_Å": {"C1–Al(s)": [2.14], "O6–Al(s)": [1.89, 1.98, 2.0], "N10–Al(s)": [2.19]}, "own_bonds_Å": {"C1–C4": 1.43, "C4–C7": 1.5, "C7–N10": 1.49, "N10–C11": 1.48, "N10–C15": 1.48}, "bader_charge_e": -1.89, "bader_charges_e": {"C1": -0.47, "C4": 0.11, "O6": -1.54, "C7": 0.29, "N10": -1.08, "C11": 0.28, "C15": 0.28}, "work_function_eV": {"clean": 4.06, "with_it": 3.07}, "largest_move_of_a_slab_atom_Å": 0.61, "wavenumbers_cm-1": "338i 68 94 126 165 189 206 252 261 279 298 339 369 419 475 483 515 539 664 815 826 903 935 980 1003 1073 1083 1087 1150 1162 1191 1219 1257 1304 1376 1386 1402 1419 1427 1430 1436 1445 1451 2878 2908 2912 2934 2991 2998 3004 3021 3027 3035 3090", "structure_Å": "C1 0.00 0.00 2.45; H2 -0.14 1.03 2.78; H3 -0.86 -0.65 2.64; C4 1.29 -0.57 2.64; H5 2.09 0.09 3.02; O6 2.01 -0.71 0.94; C7 1.41 -2.02 3.03; H8 1.34 -2.09 4.13; H9 0.55 -2.57 2.61; N10 2.65 -2.70 2.56; C11 2.58 -4.11 3.02; H12 3.48 -4.64 2.69; H13 2.50 -4.15 4.12; H14 1.70 -4.60 2.56; C15 3.85 -2.07 3.16; H16 3.76 -2.04 4.26; H17 4.73 -2.65 2.88; H18 3.98 -1.05 2.78; Al(s) 0.27 0.01 0.33; Al(s) 2.68 -2.40 0.40; Al(s) 3.23 0.64 0.10"}}, "doubts": ["Some of these results are doubtful; see the notes after them."], "notes_on_the_results": {"doubts": ["CH3N(CH3)CH2CH(CH2)O* moves an atom of the slab by 0.85 Å, so it doesn't simply lie on the face as that was cut."]}, "run_times": ["a search for a fragment's poses with the learned potential PET-MAD (106 atoms): 829 s on 16 vCPUs (AMD EPYC).", "a search for a step's saddles with the learned potential PET-MAD (106 atoms): 1,021 s on 16 vCPUs (AMD EPYC).", "rev-vdW-DF2 search for a saddle and its ends in our DFT code, with the learned potential PET-MAD choosing the steps, 2 runs (106 atoms): 779 to 1,185 s each on 16 vCPUs (AMD EPYC).", "rev-vdW-DF2 relaxation of a slab in our DFT code (88 atoms): 45 s on 16 vCPUs (AMD EPYC).", "rev-vdW-DF2 single point on a slab in our DFT code, with a search for lower electronic states, 3 runs (88 to 106 atoms): 29 to 264 s each on 16 vCPUs (AMD EPYC).", "r²SCAN+rVV10 single point on a slab in our DFT code, with a search for lower electronic states, 2 runs (88 to 106 atoms): 112 to 253 s each on 16 vCPUs (AMD EPYC).", "optB88-vdW single point on a slab in our DFT code, with a search for lower electronic states, 2 runs (88 to 106 atoms): 32 to 84 s each on 16 vCPUs (AMD EPYC).", "RPBE single point on a slab in our DFT code, with a search for lower electronic states, 2 runs (88 to 106 atoms): 34 to 57 s each on 16 vCPUs (AMD EPYC).", "searches for saddles and their ends with a learned potential, and not DFT (106 atoms): 32 s on one shared H100.", "rev-vdW-DF2 force constants of an adsorbate by finite differences in our DFT code, 3 runs (106 atoms): 738 to 1,114 s each on 16 vCPUs (AMD EPYC)."]}